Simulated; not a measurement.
{"formula": "Ni6GeTe2", "space_group": "I4mm", "property": "relaxed structure and formation energy", "method": {"name": "r²SCAN", "program": "dft", "known_error": "On magnetic metals in our tests, it missed measured formation enthalpies by 0.08 eV per atom and volumes by 2% on average. Its competing phases and elements may have used any of our builds. Put on one zero, their energies agreed within 0.13 meV per atom in nine of ten, but about one magnetic run in fifty ended in another state."}, "notes": ["A learned potential took the relaxation's first steps, and DFT finished it. No distortion of lower symmetry was looked for, except any that an order of spins or orbitals brings, so the crystal may be unstable against one.", "The values with spin–orbit coupling rest on a further run, with no atom moved and the spins started along c. All the others leave it out.", "The hull is built from a list of measured and predicted phases of these elements, in the same method. Most of those were relaxed by a learned potential and then loosely by DFT, which in a few left the potential's cell as it was.", "In our tests the cohesive energies of 22 transition metals missed by 0.4 eV per atom on average, and a compound carries its elements' errors in proportion.", "The states at the Fermi level are averaged over about 0.1 eV.", "A label such as Ni1 counts that element's sites, in the structure's order.", "The formation energy is relative to ferromagnetic fcc Ni, diamond Ge and trigonal Te.", "Our list of phases has no other structure of this formula, so none was compared."], "caution": "Some of these results are doubtful; see the notes after them.", "structure": {"cell": {"a": 3.721, "c": 18.705}, "sites": [["Ni", "2a", 0, 0, 0], ["Ni", "2a", 0, 0, 0.3087], ["Ni", "4b", 0, 0.5, 0.0867], ["Ni", "4b", 0, 0.5, 0.4125], ["Ge", "2a", 0, 0, 0.4987], ["Te", "2a", 0, 0, 0.1742], ["Te", "2a", 0, 0, 0.8184]], "relaxed_in": "r²SCAN", "before_relaxation": {"source": "a calculated one, made by putting other elements into a structure from the Materials Project or the Crystallography Open Database and relaxing it with the learned potential PET-OMat", "space_group": "I4mm", "cell": {"a": 3.759, "c": 18.723}, "sites": [["Ni", "2a", 0, 0, 0], ["Ni", "2a", 0, 0, 0.3105], ["Ni", "4b", 0, 0.5, 0.0877], ["Ni", "4b", 0, 0.5, 0.4123], ["Ge", "2a", 0, 0, 0.4992], ["Te", "2a", 0, 0, 0.1755], ["Te", "2a", 0, 0, 0.8168]]}}, "values": {"formation_energy_eV_per_atom": -0.172, "energy_above_hull_meV_per_atom": 50, "cohesive_energy_eV_per_atom": 4.21, "band_gap_eV": 0.0, "states_at_fermi_level_per_eV_per_atom": 0.56, "unenhanced_sommerfeld_coefficient_mJ_per_K2_per_mol_of_atoms": 1.31, "density_g_per_cm3": 8.72, "volume_Å3_per_atom": 14.39, "magnetic_order": "ferromagnetic", "kind_of_order_is_decided_in_this_method": false, "net_moment_μB_per_formula_unit": 0.25, "formation_energy_with_spin_orbit_eV_per_atom": -0.166, "band_gap_with_spin_orbit_eV": 0.0, "dimensions_of_bonding": 3, "is_polar": true, "nearest_neighbours_Å": {"Ni–Ge": 2.46, "Ni–Ni": 2.47, "Ni–Te": 2.48}, "neighbours": {"Ni1": "8 Ni (4 at 2.47 and 4 at 2.48 Å) and 4 Ge at 2.63 Å [cuboctahedron]", "Ni2": "5 Te (1 at 2.51 and 4 at 2.64 Å) and 4 Ni at 2.69 Å", "Ni3": "6 Ni (2 at 2.47 and 4 at 2.63 Å), 2 Te at 2.48 Å and 2 Ge at 2.48 Å", "Ni4": "2 Ge at 2.46 Å, 8 Ni (2 at 2.48, 4 at 2.63 and 2 at 2.69 Å) and 2 Te at 2.56 Å", "Ge": "12 Ni (4 at 2.46, 4 at 2.48 and 4 at 2.63 Å) [cuboctahedron]", "Te1": "5 Ni (4 at 2.48 and 1 at 2.51 Å)", "Te2": "8 Ni (4 at 2.56 and 4 at 2.64 Å)"}, "shortest_distances_of_other_pairs_Å": {"Ge–Ge": 3.72}, "lowest_mixture_of_other_formulas": [{"formula": "Ni5GeTe2", "space_group": "I4/mmm", "share_of_atoms": 0.889, "formation_energy_eV_per_atom": -0.249, "structure_is_by_analogy": true}, {"formula": "Ni", "share_of_atoms": 0.111}], "energy_above_that_mixture_meV_per_atom": 50}, "notes_on_the_results": {"notes": ["Through its 5 Te, Ni2 shares edges with 8 Ni, and corners with 16 Ni (Ni–Te–Ni 124 to 172°). Through its 2 Te, Ni3 shares corners with 8 Ni (Ni–Te–Ni 64 to 131°). Through its 2 Te, Ni4 shares edges with 2 Ni, and corners with 10 Ni (Ni–Te–Ni 62 to 124°). That count leaves out Ge.", "The relaxed crystal is itself among the listed phases, one built by analogy with a form of Ni₆SnTe₂.", "The magnetic order is undecided, since the lowest states are too close to rank with confidence. DFT often gives a metal weak moments that the real one lacks, so this one's may not be real.", "Its states at the Fermi level have no value with spin–orbit coupling, since the ground state and the further runs with it and without it don't all have the same net moment, which may or may not be the coupling's doing."]}, "run_times": {"relaxation_and_ground_state": ["r²SCAN single point, 7 runs (9 atoms): from 16 s (512 k-points, light settings) to 65 s (784 k-points, spin-polarised) on 4 vCPUs (AMD EPYC), summing to 4.2 min.", "r²SCAN single point, 8 runs (spin-polarised): from 22 s (9 atoms, 512 k-points, light settings) to 2.5 min (36 atoms, 144 k-points, light settings) on 16 vCPUs (AMD EPYC), summing to 7.2 min.", "r²SCAN relaxation (9 atoms, 288 k-points, spin-polarised, 5 steps): 16 s on 16 vCPUs (AMD EPYC).", "r²SCAN single point with band energies (9 atoms, 784 k-points, bands at 157 k-points, spin-polarised): 34 s on 16 vCPUs (AMD EPYC).", "r²SCAN single point with density of states (9 atoms, 144 k-points, 1,152-point k-mesh for the density of states, spin-polarised): 15 s on 16 vCPUs (AMD EPYC).", "r²SCAN+SOC single point with density of states (9 atoms, 144 k-points, 1,152-point k-mesh for the density of states): 34 s on 16 vCPUs (AMD EPYC).", "Together these used 2.7 vCPU-hours."]}}